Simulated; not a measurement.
{"formula": "FePdF6", "space_group": "R-3", "property": "relaxed structure and formation energy", "method": {"name": "r²SCAN+U (U = 2.5 eV on Fe)", "program": "dft", "known_error": "On oxides and halides with a U in our tests, it missed measured formation enthalpies by 0.03 eV per atom and volumes by 1% on average. Its competing phases and elements may have used any of our builds. Put on one zero, their energies agreed within 0.13 meV per atom in nine of ten, but about one magnetic run in fifty ended in another state."}, "notes": ["A learned potential took the relaxation's first steps, and DFT finished it. No distortion of lower symmetry was looked for, except any that an order of spins or orbitals brings, so the crystal may be unstable against one.", "The hull is built from a list of measured and predicted phases of these elements, in the same method. Most of those were relaxed by a learned potential and then loosely by DFT, which in a few left the potential's cell as it was.", "The energies of the metals with a U, and of O₂, F₂ and Cl₂, each have a shift that is fitted to measured formation enthalpies.", "In our tests on fluorides of Cr and Co, the method favoured the metal's higher valence by about 0.2 eV per metal atom, which bears on the energy above the hull.", "The formation energy is relative to Fe's fitted energy, fcc Pd (ferromagnetic in r²SCAN, unlike the real metal; the moments lower that metal by about 10 meV per Pd atom) and F₂'s fitted energy.", "Our list of phases has no other structure of this formula, so none was compared.", "r²SCAN+U can choose the wrong magnetic order, or give one to a crystal that really has none."], "caution": "Some of these results are doubtful; see the notes after them.", "structure": {"cell": {"a": 5.029, "c": 13.822}, "sites": [["Fe", "3a", 0, 0, 0], ["Pd", "3b", 0, 0, 0.5], ["F", "18f", 0.0077, 0.3644, 0.7478]], "relaxed_in": "r²SCAN+U (U = 2.5 eV on Fe)", "before_relaxation": {"source": "a calculated one, made by putting other elements into a structure from the Materials Project or the Crystallography Open Database and relaxing it with the learned potential PET-OMat", "space_group": "R-3", "cell": {"a": 5.242, "c": 13.762}, "sites": [["Fe", "3a", 0, 0, 0], ["Pd", "3b", 0, 0, 0.5], ["F", "18f", 0.0083, 0.386, 0.7479]]}}, "values": {"formation_energy_eV_per_atom": -2.024, "energy_above_hull_meV_per_atom": 45, "band_gap_eV": 0.49, "gap_is_direct": false, "least_direct_gap_eV": 0.63, "density_g_per_cm3": 4.55, "volume_Å3_per_atom": 12.61, "magnetic_order": "ferrimagnetic", "kind_of_order_is_decided_in_this_method": false, "net_moment_μB_per_formula_unit": 4.0, "dimensions_of_bonding": 3, "is_polar": false, "nearest_neighbours_Å": {"Fe–F": 1.94, "Pd–F": 2.02}, "neighbours": {"Fe": "6 F at 1.94 Å [FeF₆ octahedron]", "Pd": "6 F at 2.02 Å [PdF₆ octahedron]", "F": "1 Fe at 1.94 Å and 1 Pd at 2.02 Å (Fe–F–Pd 139°)"}, "shortest_distances_of_other_pairs_Å": {"Fe–Pd": 3.71}, "lowest_mixture_of_other_formulas": [{"formula": "FeF3", "space_group": "R-3c", "share_of_atoms": 0.5, "formation_energy_eV_per_atom": -2.638, "structure_is_from": "the Materials Project"}, {"formula": "PdF3", "space_group": "R-3", "share_of_atoms": 0.5, "formation_energy_eV_per_atom": -1.499, "structure_is_from": "our own calculations"}], "energy_above_that_mixture_meV_per_atom": 45}, "notes_on_the_results": {"notes": ["Through its 6 F, Fe shares corners with 6 Pd. Through its 6 F, Pd shares corners with 6 Fe.", "The relaxed crystal is itself among the listed phases, one from Alexandria.", "The magnetic order is undecided, since the states that were compared may fill their orbitals differently.", "A distortion to a lower symmetry strains the crystal by up to 2.6% and shifts atoms by up to 0.08 Å, which is averaged out in the structure that is given. Before that averaging, Pd has 6 F (4 at 1.96 and 2 at 2.15 Å); Fe has 6 F (2 at 1.88 and 4 at 1.97 Å).", "Occupations of the d shells' natural orbitals, out of 1 for each spin, with U = 2.5 eV on Fe: Fe, majority 0.99 × 3, 0.98 × 2 and minority 0.23, 0.18, 0.10, 0.09, 0.07.", "The band gap is indirect, from the zone-boundary point k = (0.5, 0, 0.5) to a point near k = (0, 0.3, 0.56). Both edges of the gap belong to the minority spin. The least direct gap within one spin lies at a point near k = (0.33, −0.32, 0.52). Here k is in the reciprocal axes of the conventional cell.", "The crystal has moments on Pd, which has no U, and in our tests on such compounds the gap in r²SCAN+U was typically a third of HSE06's."]}, "run_times": {"relaxation_and_ground_state": ["r²SCAN+U single point, 20 runs: from 4 s (8 atoms, 6×6×6 k-mesh, light settings) to 3.6 min (32 atoms, 64 k-points, spin-polarised, light settings) on 4 vCPUs, summing to 11 min.", "r²SCAN+U single point (32 atoms, 54 k-points, spin-polarised, light settings): 3 s on one H100 GPU.", "r²SCAN+U single point, 6 runs (spin-polarised): from 8 s (16 atoms, 108 k-points, light settings) to 1.9 min (16 atoms, 200 k-points) on 16 vCPUs, summing to 3.0 min.", "r²SCAN+U search for the lowest filling of the orbitals (8 atoms, 3×3×3 k-mesh, spin-polarised, light settings): 5 s on 4 vCPUs (AMD EPYC 9R45).", "r²SCAN+U relaxation, 5 runs (spin-polarised): from 8 s (8 atoms, 7×7×7 k-mesh, 7 steps) to 29 s (8 atoms, 448 k-points, 10 steps) on 16 vCPUs, summing to 1.7 min.", "r²SCAN+U relaxation (16 atoms, 200 k-points, spin-polarised, 15 steps): 9 s on one H100 GPU.", "r²SCAN+U single point (8 atoms, 98 k-points, spin-polarised): 8 s on 4 vCPUs (AMD EPYC 9R05).", "r²SCAN+U single point with band energies, 2 runs (8 atoms, 432 k-points, spin-polarised): 4 s (bands at 38 k-points) and 4 s (bands at 658 k-points) on one H100 GPU.", "r²SCAN+U single point with band energies (8 atoms, 432 k-points, bands at 30 k-points, spin-polarised): 9 s on 16 vCPUs (AMD EPYC).", "Together these used 2.0 vCPU-hours and 19 s of an H100."]}}